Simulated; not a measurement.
{"formula": "ScTiIrZn", "space_group": "F-43m", "property": "Mössbauer parameters", "of": {"nucleus": "193Ir"}, "method": {"name": "r²SCAN", "program": "dft", "known_error": "In our tests its isomer shifts missed 7 measured ones by 0.12 mm/s on average, of a range of 2.5, but none was in an alloy."}, "notes": ["The parameters are for atoms at rest. They are calculated with harder PAW data than usual. Velocities are for the γ ray of 73 keV.", "The isomer shift is against Ir metal, from the density at the nucleus by a straight line that is fitted to the measured shifts of 7 sites. So few sites make the known error itself unsure, and five of them are complex ions, which we calculated in salts of our own choice.", "The values leave out spin–orbit coupling."], "values": {"sites": {"Ir": {"isomer_shift_mm_per_s": 1.91, "quadrupole_splitting_mm_per_s": 0}}}, "structure": {"cell": {"a": 6.372}, "sites": [["Sc", "4a", 0, 0, 0], ["Ti", "4b", 0.5, 0.5, 0.5], ["Ir", "4c", 0.25, 0.25, 0.25], ["Zn", "4d", 0.75, 0.75, 0.75]], "relaxed_in": "r²SCAN", "starting_structure": "a calculated one from the Alexandria database"}, "ground_state": {"method": "r²SCAN", "program": "dft", "energy_above_hull_meV_per_atom": 72, "magnetic_order": "none"}, "notes_on_the_results": {"notes": ["By Löwdin's projections, Ir's d orbitals hold 8.07 electrons. These counts move charge from anions to cations, so they compare only between sites with like neighbours, and to about 0.03 electron."]}, "run_times": {"this_property": ["r²SCAN single point with electric field gradients, 2 runs (4 atoms, 800 eV cutoff): 40 s (18×18×18 k-mesh) and 88 s (25×25×25 k-mesh) on 4 vCPUs (AMD EPYC).", "r²SCAN single point (4 atoms, 15×15×15 k-mesh): 11 s on 4 vCPUs (AMD EPYC).", "Together these used 9.3 vCPU-minutes."]}}